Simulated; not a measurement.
{"subject": "Diffusion of one Mn adatom at a B step (with a triangular microfacet) of Al(111)", "series": ["Adatoms at a B step (with a triangular microfacet) of Al(111), in which the adatom changes", "Mn adatoms at a B step (with a triangular microfacet) of metals' close-packed faces, in which the substrate's metal changes"], "substrate": "The cell has Al₉₆ and one adatom, in 11.28 × 13.23 Å at 90°, and is 25.3 Å high. It was cut from the fcc crystal (a = 3.990 Å in r²SCAN+rVV10), with close-packed rows along x, and its lowest 48 atoms are held. The slab is the vicinal (3 3 2) face, whose straight steps have no kinks and lie only five or six rows apart. The clean slab was relaxed in each semilocal method, also from one random shake, which found nothing lower by over 0.02 eV. No other reconstruction was tried, whatever the real face does.", "method": {"r²SCAN+rVV10": "Plane-wave PAW in the DFT code, with a cutoff of 510 eV (the middle of a smooth one), 3 × 3 k-points centred on Γ, Gaussian smearing of 0.15 eV extrapolated to zero, and a dipole correction. Spin is collinear, with a free moment. Each site and saddle is converged to 0.03 eV/Å on DFT's own forces, and each saddle's DFT curvature along its path is negative or nearly zero, unless a doubt says otherwise. Forces had an SCF tolerance of 1e-6 eV an atom, which is looser than the default. Each energy had the default, and the program's search for lower electronic states.", "PBEsol": "Converged in the same way at its own lattice constant (+0.6%), with a cutoff of 420 eV. r²SCAN+rVV10's points didn't give its barriers, so it had a search of its own, from those paths.", "RPBE": "Converged in the same way at its own lattice constant (+1.9%), with a cutoff of 420 eV. r²SCAN+rVV10's points didn't give its barriers, so it had a search of its own, from those paths.", "search": "The learned potential PET-OMat-S v1.0.0, corrected to this case's 43 r²SCAN+rVV10 points, proposed the structures. From 19 unlike places it found 7 sites and traced 7 paths between sites, and 1 exchange with one surface atom, of which DFT followed the lowest if it came within about 0.6 eV of the hops. Every energy here is DFT's, but which sites a saddle joins, and the stability of each point in other directions, rest on that corrected potential.", "left_out": "The energies have no zero-point or thermal part, and no spin–orbit coupling. The cell is neutral, and the surface has no defects but those named."}, "known_errors": ["Against 5 measured barriers along steps, r²SCAN+rVV10's median error is 35% (0.27 eV), and against 10 measured Ehrlich–Schwoebel barriers it is 0.15 eV (120% of their mean size), with 0.68 eV the worst. PBEsol's are 39% and 136%, and RPBE's 30% and 98%. Always guessing the median measured value would err by 18% and 0.05 eV (44%), so both miss our marks. It was noticed afterwards that one measured descent probably counts from a trap at the step's brink. Counted so, r²SCAN+rVV10's median error falls to 0.10 eV (85%), which still misses. Real steps have kinks, at which descent can be easier. On flat faces, mostly of metals, r²SCAN+rVV10's barriers have a median error of 26% against 87 measurements, which misses our mark of 20%.", "Against 26 measured adsorption energies of metal atoms, nearly all on metals, r²SCAN+rVV10's median error is 26% (0.53 eV; always guessing the measured median gives 15%), and it binds too strongly in 21. That misses our mark of 10%.", "A harder search from other starts, begun on another potential, was made for 7 random cases of this sort (1 slower one had not ended, and may do worse). It changed none of 27 barriers by over 0.03 eV, and 1 more had a value in only one of the searches. Rearranged structures are only met by chance, and it met one over 0.1 eV below the usual search's lowest in none of those cases.", "In 4 random cases at steps, one more layer with a finer k-mesh and more vacuum changed barriers by a mean of 0.02 eV (4% of their mean size) and at most 0.05 eV, and adsorption energies by a mean of 0.01 eV (1% or less of their mean size) and at most 0.01 eV. It changed one case's Ehrlich–Schwoebel barriers by more, from +0.09 to -0.06 eV by a hop, and from -0.07 to -0.16 by exchange. Wider terraces weren't tried. "], "meanings": "An adsorption energy is from the clean slab and the free atom, and is negative where the atom binds. The terrace's hop runs along the step, between the first and second rows behind the edge's own. A barrier for descending counts from the lowest site at the brink, or from the terrace's if the brink has none. An Ehrlich–Schwoebel barrier is the descent's saddle less that of the terrace's hop. In an exchange the adatom takes the place of an atom of the edge, and pushes it out to the step's foot. Exchange on the terrace and along the foot isn't covered, though on some (100) faces it is the terrace's easier move.", "doubts": ["Some of these results are doubtful; see the notes after them."], "energies_eV": {"barrier for hopping on the terrace": {"r²SCAN+rVV10": 0.071, "PBEsol": 0.104, "RPBE": 0.072}, "barrier for hopping along the step's foot": {"r²SCAN+rVV10": 0.445, "PBEsol": 0.401, "RPBE": 0.426}, "barrier for descending by a hop": {"r²SCAN+rVV10": 0.269, "RPBE": 0.294}, "Ehrlich–Schwoebel barrier, by a hop": {"r²SCAN+rVV10": 0.261, "RPBE": 0.239}, "barrier for descending by exchange": {"r²SCAN+rVV10": 0.011, "RPBE": 0.008}, "Ehrlich–Schwoebel barrier, by exchange": {"r²SCAN+rVV10": 0.003, "RPBE": -0.046}, "energy at the step's foot, from the terrace": {"r²SCAN+rVV10": -0.946, "PBEsol": -1.07, "RPBE": -0.899}, "adsorption energy at the step's foot": {"r²SCAN+rVV10": -2.978, "PBEsol": -3.543, "RPBE": -2.686}, "adsorption energy in the rearranged structure": {"r²SCAN+rVV10": -3.367}}, "not_found": ["PBEsol has no barrier for descending by a hop, as the paths that were tried lead down into a rearranged structure."], "agreement_between_methods": ["The barrier for hopping along the step's foot spans 0.044 eV among these 3 methods, or 10% of their mean size.", "The adsorption energy at the step's foot spans 0.857 eV among these 3 methods, or 28% of their mean size.", "Of descent by a hop and descent by exchange, descent by exchange is lower in r²SCAN+rVV10 and RPBE."], "sites_and_saddles_in_r²SCAN+rVV10": {"terrace site": {"nearest_neighbours_A": "2 Al at 2.61, 1 Al at 2.65", "distance_beyond_the_edge's_row_A": -4.1, "height_over_the_edge's_row_A": 2.02, "most_displaced_atom_of_the_slab": "Al, by 0.10 Å", "adatom's_Hirshfeld_moment_muB": 4.73, "cell's_moment_muB": 4.7, "change_in_the_work_function_eV": -0.18, "atoms_around_the_adatom_A": "Mn 0.00 0.00 0.00; Al -1.50 -0.34 -2.11; Al 1.50 -0.34 -2.11; Al 0.00 2.09 -1.64; Al 0.00 -2.69 -2.49; Al -2.85 2.06 -1.65; Al 2.85 2.06 -1.65"}, "saddle on the terrace": {"energy_over_the_terrace_site_eV": 0.071, "nearest_neighbours_A": "1 Al at 2.58, 1 Al at 2.59, 1 Al at 2.73", "distance_beyond_the_edge's_row_A": -3.3, "height_over_the_edge's_row_A": 2.01, "most_displaced_atom_of_the_slab": "Al, by 0.15 Å", "adatom's_Hirshfeld_moment_muB": 4.71, "cell's_moment_muB": 4.69, "change_in_the_work_function_eV": -0.19, "adatom's_rough_share_of_the_motion_along_the_path": 0.77, "atoms_around_the_adatom_A": "Mn 0.00 0.00 0.00; Al -1.19 1.35 -1.86; Al 0.37 -1.20 -2.27; Al 1.74 1.23 -1.72; Al -2.46 -1.10 -2.12; Al 0.31 3.62 -1.39; Al 3.18 -1.13 -2.21"}, "site at the brink": {"energy_over_the_terrace_site_eV": 0.063, "nearest_neighbours_A": "3 Al at 2.61", "distance_beyond_the_edge's_row_A": -0.69, "height_over_the_edge's_row_A": 1.98, "most_displaced_atom_of_the_slab": "Al, by 0.13 Å", "adatom's_Hirshfeld_moment_muB": 4.63, "cell's_moment_muB": 4.39, "change_in_the_work_function_eV": -0.25, "atoms_around_the_adatom_A": "Mn 0.00 0.00 0.00; Al -1.52 1.10 -1.82; Al 1.52 1.10 -1.82; Al 0.00 -1.36 -2.23; Al -2.84 -1.33 -2.22; Al 2.84 -1.33 -2.22"}, "saddle of the descent by a hop": {"energy_over_the_terrace_site_eV": 0.332, "nearest_neighbours_A": "2 Al at 2.58", "distance_beyond_the_edge's_row_A": 0.87, "height_over_the_edge's_row_A": 1.87, "most_displaced_atom_of_the_slab": "Al, by 0.19 Å", "adatom's_Hirshfeld_moment_muB": 4.97, "cell's_moment_muB": 5.0, "change_in_the_work_function_eV": -0.25, "adatom's_rough_share_of_the_motion_along_the_path": 0.95, "atoms_around_the_adatom_A": "Mn 0.00 0.00 0.00; Al 1.60 -0.51 -1.97; Al -1.60 -0.51 -1.96; Al 0.00 -2.81 -2.34; Al 0.00 0.84 -3.91; Al 2.85 -2.90 -2.40; Al -2.85 -2.90 -2.40"}, "saddle of the descent by exchange": {"energy_over_the_terrace_site_eV": 0.074, "nearest_neighbours_A": "1 Al at 2.56, 1 Al at 2.57, 1 Al at 2.72", "distance_beyond_the_edge's_row_A": -0.84, "height_over_the_edge's_row_A": 1.93, "most_displaced_atom_of_the_slab": "Al, by 0.28 Å", "adatom's_Hirshfeld_moment_muB": 4.62, "cell's_moment_muB": 4.42, "change_in_the_work_function_eV": -0.24, "adatom's_rough_share_of_the_motion_along_the_path": 0.64, "atoms_around_the_adatom_A": "Mn 0.00 0.00 0.00; Al -1.19 1.38 -1.80; Al 0.45 -1.26 -2.20; Al 1.81 1.14 -1.68; Al -2.38 -1.14 -2.06; Al 3.27 -1.21 -2.16"}, "site at the step's foot": {"energy_over_the_terrace_site_eV": -0.946, "nearest_neighbours_A": "1 Al at 2.56, 2 Al at 2.65, 2 Al at 2.68", "distance_beyond_the_edge's_row_A": 2.27, "height_over_the_edge's_row_A": -0.24, "most_displaced_atom_of_the_slab": "Al, by 0.22 Å", "adatom's_Hirshfeld_moment_muB": 4.08, "cell's_moment_muB": 4.04, "change_in_the_work_function_eV": -0.06, "atoms_around_the_adatom_A": "Mn 0.00 0.00 0.00; Al 0.00 -0.98 -2.37; Al 1.45 -2.22 -0.14; Al -1.45 -2.22 -0.14; Al 1.42 1.49 -1.71; Al -1.42 1.49 -1.71; Al 2.83 -0.88 -2.18; Al -2.84 -0.88 -2.19; Al 0.00 3.90 -1.40"}, "saddle along the step's foot": {"energy_over_the_terrace_site_eV": -0.501, "nearest_neighbours_A": "1 Al at 2.50, 1 Al at 2.52, 2 Al at 2.73", "distance_beyond_the_edge's_row_A": 2.21, "height_over_the_edge's_row_A": -0.25, "most_displaced_atom_of_the_slab": "Al, by 0.32 Å", "adatom's_Hirshfeld_moment_muB": 4.3, "cell's_moment_muB": 4.23, "change_in_the_work_function_eV": -0.08, "adatom's_rough_share_of_the_motion_along_the_path": 0.81, "atoms_around_the_adatom_A": "Mn 0.00 0.00 0.00; Al 0.00 -2.50 0.02; Al 0.00 1.66 -1.89; Al -1.41 -0.88 -2.16; Al 1.41 -0.88 -2.16; Al -2.82 -2.21 -0.12; Al 2.82 -2.21 -0.12; Al -2.81 1.52 -1.75; Al 2.81 1.52 -1.74"}, "rearranged structure": {"energy_over_the_terrace_site_eV": -1.335, "nearest_neighbours_A": "2 Al at 2.64, 1 Al at 2.68, 1 Al at 2.70, 1 Al at 2.71, 1 Al at 2.79, 1 Al at 2.80, 1 Al at 2.81", "distance_beyond_the_edge's_row_A": -0.04, "height_over_the_edge's_row_A": -0.13, "most_displaced_atom_of_the_slab": "Al, by 2.63 Å, with its neighbours 1 Mn at 2.64, 1 Al at 2.65, 1 Al at 2.70, 1 Al at 2.75, 1 Al at 2.77 Å", "adatom's_Hirshfeld_moment_muB": 3.7, "cell's_moment_muB": 3.47, "change_in_the_work_function_eV": 0.04, "atoms_around_the_adatom_A": "Mn 0.00 0.00 0.00; Al 0.05 -1.06 -2.42; Al -1.20 2.33 0.37; Al -1.39 -2.28 -0.25; Al 1.41 -2.29 -0.25; Al 1.42 1.41 -1.81; Al -2.78 0.07 0.12; Al -1.38 1.29 -2.06; Al 2.81 0.03 0.13; Al -2.82 -1.06 -2.41; Al 2.86 -1.04 -2.41; Al 0.07 3.83 -1.48"}}, "clean_surface": {"work_function_eV": {"r²SCAN+rVV10": 4.13, "PBEsol": 4.11, "RPBE": 3.99}}, "free_atom": {"moment_muB": {"r²SCAN+rVV10": 5.0, "PBEsol": 5.0, "RPBE": 5.0}}, "notes_on_the_results": {"doubts": ["The search met a structure in which the atom has gone beneath the surface, or displaced or reacted with its atoms, and which is 0.39 eV lower in r²SCAN+rVV10, 0.58 eV lower in PBEsol and 0.38 eV lower in RPBE. So any barriers are those of a metastable adatom. In r²SCAN+rVV10 that structure is the exchange's end.", "In PBEsol a path between sites leads down into a rearranged structure, on the corrected potential. It wasn't counted as a hop, so the atom may well sink or react before it hops, and no rates are given."]}, "run_times": ["r²SCAN+rVV10 relaxation of a bulk metal in the DFT code (1 atoms): 7 s on 8 vCPUs (AMD EPYC).", "r²SCAN+rVV10 relaxation of a clean slab (96 atoms): 130 s on 16 vCPUs (AMD EPYC).", "search for sites and paths on the learned potential PET-OMat-S v1.0.0 (97 atoms): 402 s on 8 vCPUs (AMD EPYC).", "r²SCAN+rVV10 single points that steer the search in the DFT code, 12 runs (97 atoms): 103 to 234 s each on 16 vCPUs (AMD EPYC, AMD EPYC 9755, Intel Xeon, Intel Xeon 6975P-C, Intel Xeon Platinum 8488C).", "search for sites and paths on the learned potential PET-OMat-S v1.0.0, corrected to the DFT points so far, 13 runs (97 atoms): 195 to 560 s each on 8 vCPUs (AMD EPYC).", "r²SCAN+rVV10 points that settle a minimum, and its search for lower states, in the DFT code, 6 runs (97 atoms): 236 to 408 s each on 16 vCPUs (AMD EPYC, Intel Xeon).", "r²SCAN+rVV10 points that settle a saddle, and its search for lower states, in the DFT code, 4 runs (97 atoms): 358 to 1,385 s each on 16 vCPUs (AMD EPYC, Intel Xeon).", "r²SCAN+rVV10 single point of a clean slab, with the search for lower states, in the DFT code (96 atoms): 209 s on 16 vCPUs (AMD EPYC).", "r²SCAN+rVV10 states of a free atom in the DFT code (1 atoms): 39 s on 8 vCPUs (AMD EPYC).", "r²SCAN+rVV10 single points for the adatom's vibrations in the DFT code, 6 runs (97 atoms): 373 to 763 s each on 16 vCPUs (AMD EPYC, AMD EPYC 9755, Intel Xeon 6975P-C).", "PBEsol relaxation of a bulk metal in the DFT code (1 atoms): 5 s on 8 vCPUs (AMD EPYC).", "PBEsol relaxation of a clean slab, 2 runs (96 atoms): 25 to 84 s each on 16 vCPUs (AMD EPYC).", "PBEsol single point of a clean slab, with the search for lower states, in the DFT code (96 atoms): 185 s on 16 vCPUs (Intel Xeon 6975P-C).", "PBEsol states of a free atom in the DFT code (1 atoms): 10 s on 8 vCPUs (AMD EPYC).", "PBEsol points that settle a minimum, and its search for lower states, in the DFT code, 6 runs (97 atoms): 104 to 480 s each on 16 vCPUs (AMD EPYC, Intel Xeon).", "PBEsol points that settle a saddle, and its search for lower states, in the DFT code, 6 runs (97 atoms): 139 to 733 s each on 16 vCPUs (AMD EPYC, Intel Xeon).", "PBEsol single points that steer the search in the DFT code, 5 runs (97 atoms): 51 to 114 s each on 16 vCPUs (AMD EPYC, AMD EPYC 9755).", "RPBE relaxation of a bulk metal in the DFT code (1 atoms): 6 s on 8 vCPUs (AMD EPYC).", "RPBE relaxation of a clean slab, 2 runs (96 atoms): 47 to 169 s each on 16 vCPUs (Intel Xeon, Intel Xeon 6975P-C).", "RPBE single point of a clean slab, with the search for lower states, in the DFT code (96 atoms): 133 s on 16 vCPUs (AMD EPYC).", "RPBE states of a free atom in the DFT code (1 atoms): 13 s on 8 vCPUs (AMD EPYC).", "RPBE points that settle a minimum, and its search for lower states, in the DFT code, 7 runs (97 atoms): 119 to 470 s each on 16 vCPUs (AMD EPYC, Intel Xeon).", "RPBE points that settle a saddle, and its search for lower states, in the DFT code, 7 runs (97 atoms): 152 to 596 s each on 16 vCPUs (AMD EPYC, Intel Xeon).", "RPBE single points that steer the search in the DFT code, 6 runs (97 atoms): 76 to 130 s each on 16 vCPUs (AMD EPYC, AMD EPYC 9755, Intel Xeon)."]}